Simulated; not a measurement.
{"title": "The residual resistivity of CoSi (B20) with O between the sites, 12.0 for each 100 of all its sites", "composition, at.%": {"Co": 44.7, "Si": 44.7, "O": 10.7}, "the perfect crystal": "CoSi (B20), P2_13 (198)", "series": ["The residual resistivity of CoSi (B20) with O between the sites", "The residual resistivity of CoSi (B20) with defects, about 12 for each 100 of all the crystal's sites", "The residual resistivity of conductors with O between the sites, about 12 for each 100 of all the crystal's sites"], "method": "The Kubo–Greenwood formula, summed by our own script on the levels and velocities of plane-wave PAW DFT in VASP 6.6.1, in PBEsol, r²SCAN and LDA, all on structures that PBEsol relaxed at 520 eV on 2×2×2 k-points. Each method has one self-consistent run on each cell, on 8 other inequivalent k-points, at 400 eV, with a Gaussian smearing of 0.1 eV and the PBE PAW datasets O, Si and Co. The moments are collinear and began parallel, but were free to turn over, and no other magnetic order was tried. Each spin's resistivity is fitted alone, and the two are combined in parallel, as if no spin flipped. PBEsol comes first, since r²SCAN tends to overestimate metals' moments. Since weak moments are easily lost, each run's charge first settled without spin, and moments of 0.8 μB on each Co then had 20 steps of plain mixing, before Pulay's. The atoms' relaxation lacked that care, and may have had smaller moments or none. The perfect crystal was run without spin. A periodic cell conducts perfectly by itself, so each one's conductivity, as a mean over directions, was summed with an added scattering rate η of 0.1 to 0.5 eV (a Lorentzian's half width), and fitted to 1/(ρ + aη) + cη. The result is the cells' mean ρ, and the extrapolation is our own. The atoms are at rest, so it leaves out phonons, as well as grain boundaries, surfaces, spin–orbit coupling and localisation beyond the cell.", "structures found by": "Three supercells of different shapes each had 96 Co and 96 Si sites. In each, 23 O atoms were put at random, but at least 2.45 Å apart, on images of one place. That place is the lowest that the learned potential PET-MAD found for a lone one, by relaxing it from 8 holes and points between neighbours. Each cell was shaken and relaxed on PET-MAD, and PBEsol then relaxed its atoms and its cell. The disorder is frozen in, and wasn't annealed. We didn't calculate whether the crystal would hold so much, or would hold it in this form, so a real film may instead have other defects, clusters or a second phase.", "our tests": "We compared about 680 of our results with about 3 defects for each 100 sites, in PBEsol, with the dilute limit by another method and program, which they needn't match exactly. In hosts with ample carriers, about 530 defects with no spin gave a median of 0.99 times that limit, with four fifths between 0.78 and 1.22 times, and all between 0.3 and 2.5. Another 70 weak scatterers, whose limit is under 5 µΩ·cm, gave 0.8 to 2.3 times, and 34 that were run with spin 0.2 to 1.9. In semimetals and other hosts with few carriers, 46 gave 0.1 to 3.3 times. That leaves out the cases that we call unresolved and ten whose guests lay in another place, and no larger amount was compared. The functionals share these errors, so their spread is no bound on them.", "lab check": "This method narrowly passed its lab check on crystals. r²SCAN (or PBEsol, for three with moments) was off by a factor of 1.32 on average, where our limit for passing is 1.35, against the measured residual resistivities of 21 crystals with 2 to 26% of vacancies or solutes. It gave 0.6 to 1.3 times the measured value, but 3.5 times for one nitride whose perfect crystal is unstable. It put in the right order all ten pairs that differ only in amount, and whose measured values differ by over 20%. None had interstitials or exchanged atoms, and none was of NiAl, TiN, Ru, Mo, Rh or Ir.", "doubts": ["Its moments began parallel, and its electrons' spins never flip. Unaligned moments or spin–orbit coupling could raise the value. r²SCAN tends to overestimate metals' moments.", "Some of these results are doubtful; see the notes after them."], "results": {"PBEsol": {"the residual resistivity, in µΩ·cm": 348, "the same from each cell alone, µΩ·cm": [360, 333, 350], "the same from η of 0.2 to 0.6 eV, µΩ·cm": 341, "the same for each spin alone, along the starting moments and against them, as a mean over the cells with spin, µΩ·cm": [660, 730], "the same for the perfect crystal, which should give zero, µΩ·cm": 312.3, "the perfect crystal's states there": 0.16}, "r²SCAN": {"the residual resistivity, in µΩ·cm": 522, "the same from each cell alone, µΩ·cm": [517, 522, 527], "the same from η of 0.2 to 0.6 eV, µΩ·cm": 493, "the same for each spin alone, along the starting moments and against them, as a mean over the cells with spin, µΩ·cm": [790, 1600], "the same for the perfect crystal, which should give zero, µΩ·cm": 372.7, "the perfect crystal's states there": 0.15}, "LDA": {"the residual resistivity, in µΩ·cm": 332, "the same from each cell alone, µΩ·cm": [347, 316, 333], "the same from η of 0.2 to 0.6 eV, µΩ·cm": 328, "the same for each spin alone, along the starting moments and against them, as a mean over the cells with spin, µΩ·cm": [650, 670], "the same for the perfect crystal, which should give zero, µΩ·cm": 291.0, "the perfect crystal's states there": 0.17}}, "the methods' range, as % of their mean": 47, "the resistivity over the number of defects for each 100 of all the sites, µΩ·cm": {"PBEsol": 29, "r²SCAN": 44, "LDA": 28}, "each element's rough share of the states at the Fermi level within the atoms' spheres, in PBEsol, %": {"Co": 92, "Si": 5, "O": 4}, "the relaxed cells, in PBEsol": {"density, g/cm³": 6.33, "the perfect crystal's density, g/cm³": 6.85, "swelling over the perfect crystal with as many sites, % by volume (unsure by 0.5 points or more)": 12.9, "a guest's mean number of host atoms within 1.25 times its distance from the second nearest": {"Si": 2.0, "Co": 2.0}, "the largest principal strain of any cell against the perfect crystal, at equal volumes, % (unsure by up to 2 points)": 3.1, "shortest and typical distance from an atom of the first element to the nearest of the second, Å": {"O–O": [2.31, 2.8], "O–Co": [1.79, 1.91], "O–Si": [1.69, 1.74], "Co–Co": [2.4, 2.6], "Co–Si": [2.07, 2.25], "Si–Si": [2.37, 2.61]}}, "the first cell": {"vectors, Å": [[-0.022, -9.085, -9.149], [-0.151, -9.097, 9.161], [-13.75, -0.129, 0.097]]}, "notes_on_the_results": {"doubts": ["The perfect crystal should give zero, but gives 310 µΩ·cm in PBEsol, 370 µΩ·cm in r²SCAN and 290 µΩ·cm in LDA, as the fit can take low transitions between a crystal's own bands for scattering. So the method may not resolve this value, which could be much too high.", "The perfect crystal has few or slow carriers, which so few k-points sample poorly, so with few or weak defects the value may be off severalfold.", "The methods differ by over 30%.", "A cell changed its shape by 3%, which a film's surroundings might not allow.", "A relaxation stopped early, with forces of up to 0.13 eV/Å and pressures of up to 0.1 GPa."]}, "run_times": ["relaxations with the learned potential PET-MAD, and not DFT, 5 runs (57 to 215 atoms): 34 to 266 s each on 4 vCPUs (AMD EPYC).", "PBEsol test for moments, in VASP, 4 runs (192 to 215 atoms): 1,492 to 3,034 s each on 32 vCPUs (AMD EPYC).", "PBEsol relaxation, in VASP, 13 runs (192 to 215 atoms): 610 to 17,493 s each on 32 vCPUs (AMD EPYC, Intel Xeon).", "r²SCAN single point with optical matrix elements, in VASP, 6 runs (192 to 215 atoms): 1,441 to 16,772 s each on 32 vCPUs (AMD EPYC, Intel Xeon).", "PBEsol single point with optical matrix elements, in VASP, 6 runs (192 to 215 atoms): 1,118 to 6,356 s each on 32 vCPUs (AMD EPYC, Intel Xeon).", "LDA single point with optical matrix elements, in VASP, 6 runs (192 to 215 atoms): 1,135 to 6,440 s each on 32 vCPUs (AMD EPYC, Intel Xeon)."]}